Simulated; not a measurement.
{"formula": "Ag2HgSnTe2Se2", "space_group": "C2", "property": "dielectric response", "method": {"name": "r²SCAN perturbation theory for the field, and r²SCAN+rVV10 finite displacements for the vibrations, at 0 K", "program": "dft", "known_error": "In our tests against measurements, in r²SCAN, electronic permittivities were typically 5% off (81 crystals)."}, "notes": ["The remaining notes are on the crystal's structure and ground state.", "r²SCAN+rVV10 puts Cu's and Ag's filled d levels too high, so such a compound's gap is typically 0.6 to 1.1 eV too narrow, and can close.", "With spin–orbit coupling a gap in r²SCAN+rVV10 is usually too narrow, so it needn't be nearer the real one than the gap without."], "caution": "Some of these results are doubtful; see the notes after them.", "structure": {"cell": {"a": 13.912, "b": 6.209, "c": 6.188, "beta": 115.49}, "sites": [["Ag", "4c", 0.248, 0, 0.2865], ["Hg", "2a", 0, 0.5561, 0], ["Sn", "2b", 0, 0.0571, 0.5], ["Te", "4c", 0.1367, 0.7865, 0.861], ["Se", "4c", 0.1193, 0.2726, 0.3583]], "relaxed_in": "r²SCAN+rVV10", "starting_structure": "a calculated one from the Open Quantum Materials Database"}, "values": {"static_permittivity": null, "electronic_permittivity": null, "ionic_permittivity": null, "refractive_index": null, "principal_refractive_indices": null, "birefringence": null, "reflectance_below_the_gap": null, "electronic_polarisability_Å3_per_formula_unit": null, "static_permittivity_tensor": null, "electronic_permittivity_tensor": null, "born_charges_e": null, "infrared_active_frequencies_cm-1": null, "permittivity_that_each_adds": null, "other_optical_frequencies_cm-1": null, "highest_polar_longitudinal_frequency_cm-1": null}, "ground_state": {"method": "r²SCAN+rVV10", "program": "dft", "energy_above_hull_meV_per_atom": 39, "magnetic_order": "none"}, "notes_on_the_results": {"notes": ["The numbers that follow are only as calculated, and are too unsure to count as results. In r²SCAN+rVV10 the least direct gap is only 0.12 eV, which is too small for us to rely on the response to a field.", "Electronic permittivity ε∞, with the ions held: 13.60 along b, and from 13.17 to 14.80 in the plane of a and c, with a mean of 13.86. Well below the gap and above the vibrations, the mean gives a refractive index of 3.722, and the birefringence is 0.218. The least direct gap is only 0.12 eV in r²SCAN, whose gaps are usually too narrow, so the electronic permittivity and the figures that follow from it may be too large. In our tests r²SCAN's ε∞ was 7% above measurement in GaAs, but 29% in Cu₂O, whose band edge has d states.", "Born charges in e, as means over directions: Ag +1.28, Hg +2.97 (principal values +2.47, +3.12 and +3.30), Sn +2.94 (principal values +2.62, +3.04 and +3.17), Te −1.76 (principal values −2.64, −1.70 and −0.94), Se −2.47 (principal values −3.69, −2.20 and −1.53).", "Static permittivity, with the ions free and the cell held: 20.1 along b, and from 16.6 to 22.9 in the plane of a and c, with a mean of 19.9. Of the 6.00 that the ions add to the mean permittivity, 1.42 comes from the vibration at 17 cm⁻¹ (kinetic energy 43% Hg, 30% Ag and 17% Te) and 0.48 from that at 101 cm⁻¹ (50% Ag, 15% Se, 13% Hg, 11% Te and 10% Sn). The polar vibrations' mean frequency, weighted by what each adds and taken over inverse squares, is 30 cm⁻¹.", "Optical vibrations at Γ, without the longitudinal shift, run from 17 to 225 cm⁻¹, and number 21. The lowest optical vibration's kinetic energy is 43% Hg, 30% Ag and 17% Te, and the highest one's 54% Se and 45% Sn. With the field that a long polar wave brings, the highest frequency in any direction is 232 cm⁻¹.", "The lowest frequency is too near zero to tell whether the crystal would distort, since for such a vibration a real one under 20 cm⁻¹ can't be told from an imaginary one.", "Spin–orbit coupling closes the gap in r²SCAN+rVV10, so these values, which leave it out, may be far off.", "The remaining notes are on the crystal's structure and ground state.", "The crystal's relaxation moved far from the starting structure."]}, "run_times": {"this_property": ["r²SCAN+rVV10 finite-difference Γ-point phonons with their ground state, 2 runs (8 atoms): 3.1 min (144 k-points) and 13 min (640 k-points) on 16 vCPUs (AMD EPYC).", "r²SCAN DFPT permittivity and Born charges with their ground state (8 atoms, 144 k-points, 648-point k-mesh for the density and further k-points of its own for the field's response): 2.3 min on 16 vCPUs (AMD EPYC).", "Together these used 4.9 vCPU-hours."]}}